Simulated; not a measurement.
{"formula": "Zn3In2Te6", "space_group": "R3", "property": "large polarons", "method": {"name": "r²SCAN+rVV10, by Fröhlich's model and Feynman's solution of it, from the band masses, the Born charges and the vibrations at Γ, with the response to a field in r²SCAN", "program": "dft", "known_error": "In our tests on six simple semiconductors and halides, the electrons' coupling lay within 20% of the value that follows from measurements in five (listed by Devreese, arXiv:cond-mat/0004497) and was half of it in CuCl (whose measured phonon we took from memory), and holes, edges of d or f bands and compounds of Pb, Bi or Po weren't tested."}, "notes": ["Spin–orbit coupling is left out. Where an edge is made of the levels of In or Te, other than s levels, it can change that carrier's mass severalfold, and the other values change with the mass.", "Masses are in electron masses, at the polar phonons' energy from each band edge, and α is the Fröhlich coupling. The model leaves out short-range forces, which can trap a carrier whatever its α.", "The remaining notes are on the crystal's structure and ground state.", "The gap in r²SCAN+rVV10 is typically 20 to 30% too narrow, by our tests.", "With spin–orbit coupling a gap in r²SCAN+rVV10 is usually too narrow, so it needn't be nearer the real one than the gap without."], "caution": "Some of these results are doubtful; see the notes after them.", "structure": {"cell": {"a": 7.488, "c": 21.419}, "sites": [["Zn", "9b", 0.0026, 0.3141, 0], ["In", "3a", 0, 0, 0.1635], ["In", "3a", 0, 0, 0.4965], ["Te", "3a", 0, 0, 0.2959], ["Te", "3a", 0, 0, 0.6279], ["Te", "3a", 0, 0, 0.949], ["Te", "9b", 0.0006, 0.296, 0.7892]], "relaxed_in": "r²SCAN+rVV10", "starting_structure": "a calculated one, made by putting other elements into a structure from the Materials Project or the Crystallography Open Database and relaxing it with the learned potential PET-OMat"}, "values": {"electron_frohlich_coupling": 0.316, "electron_polaron_binding_meV": 6.4, "electron_polaron_mass_m_e": 0.15, "hole_frohlich_coupling": 0.668, "hole_polaron_binding_meV": 14, "hole_polaron_mass_m_e": 1.2, "mean_longitudinal_polar_phonon_meV": 20}, "ground_state": {"method": "r²SCAN+rVV10", "program": "dft", "energy_above_hull_meV_per_atom": 19, "magnetic_order": "none"}, "notes_on_the_results": {"notes": ["ε∞ is 8.37 and ε₀ is 11.4, and 1/ε∞ − 1/ε₀, as a mean over directions, is 0.0313. The longitudinal polar modes that screen most lie between 9 and 26 meV.", "Electrons, at Γ: the conductivity mass is 0.14, and α uses ⟨√m⟩² = 0.15. Summed over the polar modes, α is 0.32, and with a mean phonon of 20 meV the length √(ħ/2mω) is 35.9 Å. The polaron is bound by 6.4 meV, and its mass is 0.15.", "Holes, at Γ: the conductivity mass is 1.1, and α uses ⟨√m⟩² = 0.67, over 3 bands. Summed over the polar modes, α is 0.67, and with a mean phonon of 20 meV the length √(ħ/2mω) is 16.7 Å. The polaron is bound by 13.8 meV, and its mass is 1.2. By direction and band, the masses run from about 0.089 to 2.3 or more, so one mass stands for them only roughly.", "With so narrow a calculated gap, ε∞ and a light band's mass can be far off, and the polarons' values with them."]}, "run_times": {"this_property": ["r²SCAN+rVV10 finite-difference Γ-point phonons with their ground state (11 atoms, 81 k-points): 8.0 min on 4 vCPUs (Intel Xeon 6975P-C).", "r²SCAN DFPT permittivity and Born charges with their ground state (11 atoms, 81 k-points, 576-point k-mesh for the density and further k-points of its own for the field's response): 2.2 min on 16 vCPUs (Intel Xeon).", "r²SCAN+rVV10 single point with band energies, 2 runs (11 atoms, 3×3×3 k-mesh): 8 s (bands at 15 k-points) and 57 s (bands at 77 k-points) on 4 vCPUs.", "Together these used 72 vCPU-minutes."]}}